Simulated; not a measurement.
{"material": "amorphous SiO₂/largely crystalline HfO₂ with an oxide layer of 75% Rb and 25% Mg", "family": "dipole layers between amorphous silica and largely crystalline hafnia", "design": {"dopant": "Rb", "codopant": "Mg", "share": 25}, "added_cations_1e14_per_cm2": {"Mg": 1.81, "Rb": 5.44}, "method": "Learned potentials made this structure. NEP89 quenched the two films, and PET-MAD relaxed them, and then, with every mass set to 25 u, melted the middle of the stack at 5000 K, held it at 3200 K for 4.5 ps, cooled it to 1400 K in 9 ps and then to 100 K, and relaxed it. r²SCAN at 500 eV (PAW, Γ point, dipole correction) then relaxed it for up to 12 steps, towards 0.12 eV/Å. Atoms tagged 0 stayed where the potentials put them, and those tagged 2 moved as one body. The undoped stacks' and crystalline oxides' values were calculated beforehand in the DFT code, with the same PAW files. A threshold shift is the vacuum step of a blank, which is the same stack with a layer of HfO₂, less this stack's.", "check_against_measurements": "This method missed its check: for six elements, differences between mean shifts were 0.32 V off, where 0.25 was allowed and predicting no change gives 0.44. That supports a large change's direction, and not its size. The other quantities are unchecked. No measured shift was compared for Rb.", "limits": "There is no silicon channel, gate metal or fixed charge, and the layer was put at the interface by hand. The potentials have no explicit long-range electrostatics. PET-MAD's energies favour large dipoles more than r²SCAN's do, so it probably exaggerates differences between layers. The slab's free faces can set its gap. The melt's height is fixed by an assumed volume for each oxide, which the added thickness mostly repeats.", "note": "This is one small glass. Its step scatters from glass to glass by 0.6 to 1.2 V, depending on the layer, so only the mean of many is a prediction. A state's shares are as the DFT code divides it among the atoms, and another division would give other shares.", "zero_of_the_shifts": "The blank only adds HfO₂ to HfO₂, which should shift nothing, yet its vacuum step lies 0.26 ± 0.05 V from that of the stack with no layer, for an unknown cause. So the zero of these shifts is unsure by about that much, and those from the blank were mostly more negative than the measured ones.", "threshold_shift_of_all_cells_V": {"mean": -1.719, "standard_error": 0.12, "cells": 122, "mean_from_the_stack_with_no_layer": -1.463}, "r2SCAN": {"vacuum_step_hafnia_less_silica_eV": -1.615, "slab_gap_eV": 3.642, "highest_filled_state_shares": {"O": 0.95, "Si": 0.03, "Hf": 0.0, "Rb": 0.0, "Mg": 0.02}, "lowest_empty_state_shares": {"O": 0.4, "Si": 0.0, "Hf": 0.6, "Rb": 0.0, "Mg": 0.0}, "threshold_shift_V": -0.075, "largest_force_left_eV_per_angstrom": 0.102, "dopants": {"Mg": {"effective_coordination_number": 3.45, "oxygen_bond_angstrom": 1.993, "share_of_its_oxygens_on_Si": 1.0, "share_of_its_oxygens_on_Hf": 0.0}, "Rb": {"effective_coordination_number": 5.38, "oxygen_bond_angstrom": 2.935, "share_of_its_oxygens_on_Si": 0.52, "share_of_its_oxygens_on_Hf": 0.52}}, "Si_O_Si_bridges": 44, "oxygens_on_one_Si": 8, "O_O_bonds": 0}, "structure_from_the_learned_potentials": {"cell_angstrom": [10.5, 10.5, 29.0], "elements": "O O O O O O O O O Si O O Si Si O Si Si Si O O O O O O O Si O O O O O Si O O O O O O O O O O Si Si Si O Si O O O Si O O O Si Si O O Si Si Si O Si O Si Si O O Si O Si Si O Hf O O O O O O O Hf Hf O O O Hf Hf O Hf O O O Hf Hf O Hf O O O Hf O O O O O O Hf O O O O Hf O O Hf O Hf Hf O O O O Hf O Hf O O O O O Hf O Hf Hf O Hf Hf O Hf O Hf O O Rb Mg Mg Rb O Rb Rb O Rb O O O Rb", "tags": "1001000100101011101011011101100011011110001100100000001011101111101100002221211212211121211222111111121212112122211111221221121112222212212221221111111111111", "positions_angstrom": [[2.311, 2.313, 10.146], [7.977, 2.748, 6.832], [0.426, 9.484, 7.414], [0.825, 2.324, 13.152], [2.584, 2.646, 5.704], [4.185, 0.449, 6.166], [9.515, 9.741, 5.228], [1.627, 5.838, 9.819], [2.039, 4.202, 7.731], [7.746, 1.691, 8.028], [9.921, 0.974, 11.31], [6.371, 1.012, 7.571], [2.451, 0.867, 9.406], [0.568, 9.525, 5.788], [6.112, 5.975, 13.896], [5.225, 4.948, 9.674], [1.804, 5.772, 11.408], [9.56, 9.828, 8.202], [6.214, 9.434, 10.442], [1.297, 8.131, 5.29], [9.91, 3.671, 11.277], [3.94, 0.317, 9.792], [8.597, 4.931, 5.59], [10.458, 8.825, 11.951], [7.525, 2.038, 9.591], [3.245, 3.09, 11.194], [0.085, 3.268, 6.202], [8.732, 5.983, 10.193], [5.324, 6.099, 10.869], [8.351, 9.051, 7.447], [9.152, 0.88, 8.032], [5.559, 10.349, 6.824], [3.428, 2.142, 12.499], [0.29, 6.017, 11.947], [2.138, 6.81, 7.466], [1.315, 10.311, 9.804], [9.473, 9.376, 9.735], [4.988, 8.331, 12.459], [2.445, 4.362, 11.813], [9.245, 4.48, 8.174], [2.243, 1.184, 7.857], [7.773, 6.522, 7.542], [9.442, 5.174, 11.52], [4.313, 7.307, 11.374], [9.147, 3.828, 6.666], [1.614, 5.299, 5.408], [2.151, 1.261, 13.2], [8.038, 7.598, 5.205], [1.598, 0.23, 5.455], [6.657, 4.666, 8.801], [1.607, 3.85, 6.212], [4.051, 5.562, 8.724], [10.165, 6.702, 6.57], [6.602, 9.758, 5.684], [6.39, 9.091, 12.048], [1.216, 6.734, 6.131], [8.532, 2.265, 12.962], [1.713, 0.08, 12.199], [4.815, 9.473, 9.582], [2.69, 1.112, 6.287], [7.456, 6.603, 13.444], [2.874, 6.844, 11.996], [0.442, 10.139, 11.185], [3.95, 8.189, 10.065], [9.959, 2.327, 12.26], [8.066, 5.465, 8.722], [4.639, 3.621, 10.477], [7.494, 7.838, 12.228], [8.619, 6.443, 6.169], [5.19, 9.317, 8.055], [2.451, 5.576, 8.479], [8.099, 9.102, 5.835], [5.567, 3.934, 21.978], [4.097, 7.434, 23.365], [2.802, 2.187, 23.74], [10.221, 8.896, 16.381], [5.244, 9.184, 23.791], [4.498, 7.272, 17.974], [10.358, 2.197, 16.534], [8.097, 3.936, 21.788], [7.362, 7.0, 17.797], [6.684, 5.684, 22.269], [1.433, 2.187, 22.265], [1.739, 2.175, 20.145], [5.289, 2.126, 16.066], [4.309, 4.174, 17.933], [1.434, 9.186, 22.263], [0.53, 5.802, 18.499], [10.495, 2.184, 23.792], [3.042, 0.383, 19.728], [4.138, 2.001, 19.204], [2.803, 9.189, 23.738], [2.801, 5.69, 23.739], [4.097, 0.434, 23.368], [8.066, 3.911, 19.701], [8.351, 7.242, 14.658], [3.011, 3.906, 19.589], [1.433, 3.946, 18.231], [6.962, 4.033, 18.003], [2.564, 0.746, 14.613], [8.963, 7.372, 16.527], [2.847, 7.436, 21.781], [1.615, 9.172, 20.099], [5.242, 5.683, 23.791], [9.784, 7.732, 18.682], [8.052, 5.687, 23.744], [6.856, 2.238, 20.174], [5.681, 2.397, 17.862], [0.317, 3.937, 21.979], [9.383, 5.442, 19.595], [0.318, 7.436, 21.978], [10.496, 9.186, 23.791], [9.348, 7.436, 23.371], [1.896, 0.366, 18.001], [9.305, 2.438, 19.366], [5.527, 5.713, 18.417], [1.796, 7.416, 18.089], [0.664, 9.2, 18.172], [4.096, 3.933, 23.369], [8.097, 0.436, 21.786], [10.131, 5.848, 16.661], [8.054, 2.188, 23.746], [8.099, 7.435, 21.786], [0.434, 1.953, 18.27], [1.726, 5.685, 20.145], [6.685, 2.186, 22.271], [4.214, 5.661, 19.964], [7.351, 9.168, 20.05], [6.844, 5.733, 20.116], [2.847, 0.436, 21.782], [5.569, 0.436, 21.978], [9.35, 0.434, 23.369], [0.318, 0.436, 21.974], [1.432, 5.687, 22.265], [3.247, 7.517, 19.58], [5.244, 2.185, 23.795], [6.685, 9.185, 22.268], [8.021, 0.572, 19.547], [5.571, 7.435, 21.977], [9.347, 3.935, 23.372], [8.053, 9.188, 23.743], [8.118, 7.337, 19.673], [2.845, 3.936, 21.784], [10.494, 5.686, 23.793], [8.502, 0.422, 15.205], [7.787, 1.119, 11.262], [9.088, 7.984, 10.947], [2.65, 3.341, 15.657], [9.827, 0.084, 18.761], [5.85, 3.23, 13.503], [8.658, 3.913, 15.39], [6.949, 0.782, 17.941], [1.484, 8.488, 14.139], [8.41, 5.429, 12.717], [4.18, 9.309, 19.642], [6.901, 10.441, 12.677], [4.504, 9.88, 16.098]]}, "structure_after_r2SCAN": {"cell_angstrom": [10.5, 10.5, 29.0], "elements": "O O O O O O O O O Si O O Si Si O Si Si Si O O O O O O O Si O O O O O Si O O O O O O O O O O Si Si Si O Si O O O Si O O O Si Si O O Si Si Si O Si O Si Si O O Si O Si Si O Hf O O O O O O O Hf Hf O O O Hf Hf O Hf O O O Hf Hf O Hf O O O Hf O O O O O O Hf O O O O Hf O O Hf O Hf Hf O O O O Hf O Hf O O O O O Hf O Hf Hf O Hf Hf O Hf O Hf O O Rb Mg Mg Rb O Rb Rb O Rb O O O Rb", "tags": "1001000100101011101011011101100011011110001100100000001011101111101100002221211212211121211222111111121212112122211111221221121112222212212221221111111111111", "positions_angstrom": [[2.385, 2.367, 10.162], [7.977, 2.748, 6.832], [0.426, 9.484, 7.414], [0.931, 2.432, 13.198], [2.584, 2.646, 5.704], [4.185, 0.449, 6.166], [9.515, 9.741, 5.228], [1.641, 5.902, 9.809], [2.039, 4.202, 7.731], [7.746, 1.691, 8.028], [10.107, 1.055, 11.354], [6.371, 1.012, 7.571], [2.528, 0.929, 9.406], [0.568, 9.525, 5.788], [6.241, 6.143, 13.922], [5.246, 4.996, 9.669], [1.84, 5.864, 11.393], [9.56, 9.828, 8.202], [6.265, 9.482, 10.407], [1.297, 8.131, 5.29], [10.047, 3.765, 11.279], [4.036, 0.418, 9.758], [8.597, 4.931, 5.59], [10.662, 8.934, 12.007], [7.558, 2.064, 9.588], [3.291, 3.176, 11.212], [0.085, 3.268, 6.202], [8.754, 5.994, 10.178], [5.369, 6.176, 10.834], [8.351, 9.051, 7.447], [9.152, 0.88, 8.032], [5.559, 10.349, 6.824], [3.532, 2.296, 12.549], [0.316, 6.155, 11.9], [2.138, 6.81, 7.466], [1.441, 10.35, 9.887], [9.472, 9.383, 9.725], [5.097, 8.39, 12.442], [2.443, 4.436, 11.791], [9.245, 4.48, 8.174], [2.243, 1.184, 7.857], [7.773, 6.522, 7.542], [9.492, 5.243, 11.496], [4.38, 7.384, 11.367], [9.147, 3.828, 6.666], [1.614, 5.299, 5.408], [2.291, 1.432, 13.301], [8.038, 7.598, 5.205], [1.598, 0.23, 5.455], [6.657, 4.666, 8.801], [1.607, 3.85, 6.212], [4.051, 5.562, 8.724], [10.165, 6.702, 6.57], [6.602, 9.758, 5.684], [6.497, 9.155, 11.999], [1.216, 6.734, 6.131], [8.646, 2.376, 12.919], [1.924, 0.213, 12.309], [4.859, 9.538, 9.581], [2.69, 1.112, 6.287], [7.581, 6.747, 13.428], [2.943, 6.899, 11.994], [0.676, 10.265, 11.321], [3.962, 8.289, 10.097], [10.093, 2.432, 12.267], [8.066, 5.465, 8.722], [4.686, 3.696, 10.516], [7.612, 7.912, 12.17], [8.619, 6.443, 6.169], [5.19, 9.317, 8.055], [2.451, 5.576, 8.479], [8.099, 9.102, 5.835], [5.885, 4.468, 21.836], [4.415, 7.969, 23.223], [3.119, 2.722, 23.598], [10.494, 9.315, 16.205], [5.562, 9.719, 23.648], [4.772, 7.778, 17.804], [10.668, 2.714, 16.411], [8.414, 4.47, 21.646], [7.648, 7.501, 17.66], [7.001, 6.219, 22.126], [1.751, 2.722, 22.123], [2.039, 2.703, 20.008], [5.532, 2.597, 15.969], [4.607, 4.68, 17.82], [1.752, 9.721, 22.121], [0.832, 6.314, 18.367], [10.813, 2.719, 23.65], [3.317, 0.891, 19.585], [4.428, 2.506, 19.085], [3.12, 9.724, 23.596], [3.118, 6.225, 23.597], [4.415, 0.969, 23.226], [8.362, 4.443, 19.563], [8.504, 7.436, 14.59], [3.314, 4.425, 19.452], [1.742, 4.464, 18.106], [7.266, 4.552, 17.855], [2.728, 0.964, 14.718], [9.246, 7.782, 16.382], [3.165, 7.971, 21.638], [1.896, 9.693, 19.938], [5.56, 6.218, 23.648], [10.079, 8.234, 18.519], [8.369, 6.222, 23.602], [7.156, 2.777, 20.03], [5.96, 2.921, 17.744], [0.635, 4.471, 21.836], [9.687, 5.964, 19.46], [0.636, 7.971, 21.835], [10.813, 9.72, 23.648], [9.666, 7.97, 23.228], [2.172, 0.882, 17.865], [9.599, 2.964, 19.224], [5.821, 6.239, 18.266], [2.085, 7.932, 17.922], [0.943, 9.713, 17.983], [4.414, 4.468, 23.226], [8.415, 0.97, 21.644], [10.423, 6.277, 16.538], [8.371, 2.722, 23.603], [8.416, 7.969, 21.644], [0.735, 2.464, 18.145], [2.042, 6.228, 19.997], [7.002, 2.721, 22.128], [4.528, 6.203, 19.825], [7.671, 9.699, 19.904], [7.148, 6.263, 19.974], [3.165, 0.971, 21.64], [5.887, 0.971, 21.836], [9.668, 0.969, 23.227], [0.636, 0.97, 21.832], [1.75, 6.222, 22.122], [3.533, 8.035, 19.425], [5.562, 2.719, 23.653], [7.003, 9.72, 22.126], [8.326, 1.107, 19.407], [5.889, 7.969, 21.835], [9.665, 4.47, 23.23], [8.37, 9.723, 23.601], [8.42, 7.863, 19.528], [3.162, 4.471, 21.642], [10.812, 6.221, 23.651], [8.793, 0.837, 15.234], [7.958, 1.156, 11.24], [9.306, 8.049, 11.013], [2.909, 3.719, 15.53], [10.104, 0.595, 18.574], [6.054, 3.412, 13.363], [8.829, 4.283, 15.362], [7.256, 1.315, 17.808], [1.9, 8.618, 14.182], [8.494, 5.52, 12.721], [4.465, 9.826, 19.488], [7.018, 10.499, 12.631], [4.877, 10.291, 16.119]]}, "run_times": ["melt and quench of 2 cells with the learned potential PET-MAD, 64 runs (157 atoms): 2,213 to 6,063 s each on 4 vCPUs (AMD EPYC, Intel Xeon).", "r²SCAN relaxation, 122 runs (157 atoms): 121 to 1,077 s each on 16 vCPUs (AMD EPYC, Intel Xeon).", "HSE06 single point, 4 runs (157 atoms): 434 to 821 s each on 16 vCPUs (AMD EPYC, Intel Xeon)."]}